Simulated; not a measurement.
{"formula": "C9H7FO2S", "space_group": "P-1", "property": "spin–orbit splittings at the band edges", "method": {"name": "r²SCAN with spin–orbit coupling", "program": "dft", "known_error": "In our tests on 11 semiconductors with no atom heavier than tellurium, r²SCAN's split-off energies were typically 5% under the measured ones (in Carrier and Wei, arXiv:cond-mat/0403409), while its gaps are usually too narrow, and its spin splittings have had only one test against measurement (Sakano et al., arXiv:1205.3005)."}, "notes": ["The bands, and so the gap, were made self-consistent with spin–orbit coupling, with no atom moved.", "The crystal has an inversion, which with time reversal keeps every level twofold, so no band's spins are split.", "Coordinates of k are in the reciprocal axes of the conventional cell.", "The remaining notes are on the crystal's structure and ground state.", "In a crystal of molecules, the gap in r²SCAN+rVV10 was typically 35 to 45% narrower than by G₀W₀ in our tests."], "values": {"r²SCAN_gap_without_the_coupling_eV": 4.29, "r²SCAN_gap_with_the_coupling_eV": 4.29, "valence_top_at": "zone-boundary point k = (0.5, −0.5, 0)", "conduction_bottom_at": "near k = (0.13, 0.12, −0.58)", "valence_spin_splitting_meV": 0, "valence_spin_splitting_coefficient_α_eV_Å": 0, "conduction_spin_splitting_meV": 0, "conduction_spin_splitting_coefficient_α_eV_Å": 0}, "structure": {"cell": {"a": 7.115, "b": 7.747, "c": 8.446, "alpha": 109.07, "beta": 100.65, "gamma": 104.23}, "sites": [["C", "2i", 0.0093, 0.2569, 0.4146], ["C", "2i", 0.0851, 0.7932, 0.4945], ["C", "2i", 0.1277, 0.307, 0.3051], ["C", "2i", 0.2779, 0.569, 0.8902], ["C", "2i", 0.3424, 0.1414, 0.9559], ["C", "2i", 0.3606, 0.6624, 0.0697], ["C", "2i", 0.3879, 0.6236, 0.7851], ["C", "2i", 0.4241, 0.2313, 0.1372], ["C", "2i", 0.4517, 0.195, 0.85], ["H", "2i", 0.0347, 0.2784, 0.1747], ["H", "2i", 0.1692, 0.8366, 0.4136], ["H", "2i", 0.132, 0.4555, 0.8349], ["H", "2i", 0.2273, 0.4576, 0.3635], ["H", "2i", 0.195, 0.031, 0.898], ["H", "2i", 0.3274, 0.5551, 0.6444], ["H", "2i", 0.3944, 0.1291, 0.7086], ["O", "2i", 0.1572, 0.9598, 0.1755], ["O", "2i", 0.4303, 0.2089, 0.4402], ["S", "2i", 0.2896, 0.1579, 0.272], ["F", "2i", 0.2523, 0.6103, 0.171]], "relaxed_in": "r²SCAN+rVV10", "starting_structure": "a measured one from the Crystallography Open Database"}, "ground_state": {"method": "r²SCAN+rVV10", "program": "dft", "energy_above_hull_meV_per_atom": 367, "magnetic_order": "none"}, "notes_on_the_results": {"notes": ["Without the coupling, neither edge is a threefold level that lies clear of the other bands, so no split-off energy is given.", "The remaining notes are on the crystal's structure and ground state.", "Its volume ends 8% smaller than in the measured structure from which it began. The calculation leaves out thermal and zero-point expansion."]}, "run_times": {"this_property": ["r²SCAN single point, 2 runs (40 atoms): 10 s (36 k-points) and 15 s (120 k-points) on 16 vCPUs (AMD EPYC).", "r²SCAN single point with band energies, 3 runs (40 atoms, 36 k-points): from 8 s (bands at 15 k-points) to 20 s (bands at 125 k-points) on 16 vCPUs (AMD EPYC), summing to 39 s.", "r²SCAN+SOC single point with band energies (40 atoms, 36 k-points, with a search for the band edges over many further k-points): 51 s on 16 vCPUs (Intel Xeon).", "Together these used 31 vCPU-minutes."]}}